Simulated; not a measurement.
{"formula": "PtBeSi", "space_group": "Pnma", "property": "electric field gradients and quadrupole couplings", "method": {"name": "r²SCAN", "program": "dft", "known_error": "These runs use's own PAW data, which differ from the ground state's."}, "notes": ["The gradients are for atoms at rest. Vzz is the tensor's principal value of largest size. A coupling is the size of eQVzz/h, for the isotope's tabulated quadrupole moment Q (Stone, IAEA, INDC(NDS)-0833, 2021).", "Spin–orbit coupling is left out, which can move the gradients at and beside Pt. In our tests it moved some heavy elements' by next to nothing, and Bi's in Bi₂Se₃ by over half.", "We haven't compared a gradient at Pt with measurement, so the known error doesn't cover it."], "caution": "Some of these results are doubtful; see the notes after them.", "structure": {"cell": {"a": 8.155, "b": 3.873, "c": 5.019}, "sites": [["Pt", "4c", 0.0874, 0.25, 0.1784], ["Be", "4c", 0.3173, 0.25, 0.4421], ["Si", "4c", 0.3713, 0.25, 0.9703]], "relaxed_in": "r²SCAN", "starting_structure": "a calculated one from the Alexandria database"}, "values": {"sites": {"Pt": {"Vzz_1e21_V_per_m2": 11.1, "asymmetry": 1.0}, "Be": {"Vzz_1e21_V_per_m2": 0.39, "asymmetry": 0.98, "isotope": "9Be", "quadrupole_coupling_size_MHz": 0.497, "highest_NQR_line_MHz": 0.285}, "Si": {"Vzz_1e21_V_per_m2": -1.02, "asymmetry": 0.44}}}, "ground_state": {"method": "r²SCAN", "program": "dft", "energy_above_hull_meV_per_atom": 21, "magnetic_order": "none"}, "notes_on_the_results": {"notes": ["By Löwdin's projections in the DFT code, Pt's d orbitals hold 8.81 electrons, and dxy + dx²−y² − (dxz + dyz)/2 − dz² is −0.03, with z along the axis of Vzz. These counts move charge from anions to cations, so they compare only between sites with like neighbours, and to about 0.03 electron. A positive imbalance makes Vzz more positive, but uneven p orbitals, which aren't counted, often outweigh it.", "The gradient at Pt is what is left of large parts that cancel.", "At Be and Si, a coarser mesh of k-points may change the gradient by up to a quarter, or by 0.04 × 10²¹ V/m² where it is small.", "Where the asymmetry is near 1, Vzz's sign and axis say little."]}, "run_times": {"this_property": ["r²SCAN single point with electric field gradients (12 atoms, 1,188 k-points): 28 s on 4 vCPUs (Intel Xeon).", "r²SCAN single point with electric field gradients on a coarser k-mesh as a check (12 atoms, 560 k-points): 11 s on 4 vCPUs (Intel Xeon).", "r²SCAN single point (12 atoms, 560 k-points): 36 s on 4 vCPUs (Intel Xeon).", "Together these used 5.0 vCPU-minutes."]}}